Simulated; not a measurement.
{"material": "amorphous Zn₅₂Ga₂₄Al₁₇Zr₇ oxide", "family": "amorphous oxide semiconductors", "design": {"base": "Zn", "second": "Al", "second_percent": 17, "third": "Ga", "third_percent": 24, "fourth": "Zr", "fourth_percent": 7}, "nominal_atomic_percent": {"Al": 7.47, "Ga": 10.55, "O": 56.04, "Zn": 22.86, "Zr": 3.08}, "method": "The learned potential PET-MAD-S 1.6 cooled 6 melts of about 100 atoms (starting temperature 3100 to 3600 K) at 67 to 80 K/ps, with its pressure corrected to DFT's, to 45% of their starting temperature, and then to 300 K in a few ps. r²SCAN+rVV10 then relaxed each glass's atoms and volume at 0 K. Springs kept the hot anions from pairing. So fast a quench leaves more disorder than a real glass has, and the composition may really crystallise or unmix. VASP then calculated the cells in r²SCAN+rVV10 at one k-point, without spin. A learned potential proposes how the ions follow a strain or a field, and directions in which it slides are pinned. That can leave one cell's modulus a fifth too high. The moduli are Voigt's averages, an upper bound. Neighbours are counted within 1.32 times the cation's usual distance to its three nearest anions, and their means are over the cations. The mean bond length averages each kind of bond's median. The formation energy is from the elements' crystals and molecules, with no correction. The electrons' responses are plain r²SCAN's. The spectrum is of independent electrons on a finer mesh, with the empty bands raised by HSE06's shift. Tauc's line is fitted where α is 30,000 to 200,000 per cm, and no gap is given where it ends well below the cells' lowest transitions. The index is at 633 nm, from ε∞ in a finite field, with that spectrum's dispersion.", "check_against_measurements": {"summary": "Against measurements on dense films and bulk glasses of oxides and oxynitrides, this method's mean error, and its root-mean-square error in a change, were: density 1% low and 5% (45 cases); Young's modulus 18% low and 21% (29 cases); index 1% high and 3% (34 cases); dielectric constant κ 3% low and 37% (76 cases); Tauc gap 13% low and 23% (31 cases, and 1 with no value). Over amorphous materials of all sorts, they were 1% high and 2% for 50 bond lengths, and 1% high and 13% for 53 coordination numbers. No formation energy or thermal conductivity was compared.", "properties": {"density": {"bar": "met", "least_change_taken_as_resolved": "12%"}, "Young's modulus": {"bar": "missed, with an error in a change of 21% (23% among films), against a bar of 11% and 64% for predicting no change", "least_change_taken_as_resolved": "26%"}, "refractive index": {"bar": "missed, with an error in a change of 4.1% among films, against a bar of 3.5% and 19% for predicting no change", "least_change_taken_as_resolved": "7%"}, "dielectric constant κ": {"bar": "missed, with an error in a change of 37% (45% among films), against a bar of 15% and 90% for predicting no change", "least_change_taken_as_resolved": "57%"}, "mean bond length": {"bar": "missed, with an error in a change of 2.7% among films, against a bar of 2% and 22% for predicting no change", "least_change_taken_as_resolved": "4%"}, "mean coordination number": {"bar": "missed, with an error in a change of 13% (15% among films), against a bar of 10% and 69% for predicting no change", "least_change_taken_as_resolved": "17%"}}}, "density_g_per_cm3": {"mean": 4.939, "standard_error": 0.048, "cells": 6}, "youngs_modulus_gpa": {"mean": 99.823, "standard_error": 2.311, "cells": 6}, "refractive_index": {"mean": 1.899, "standard_error": 0.01, "cells": 4}, "static_dielectric_constant": {"mean": 11.94, "standard_error": 1.208, "cells": 4}, "mean_coordination": {"mean": 4.411, "standard_error": 0.043, "cells": 6}, "mean_bond_length_angstrom": {"mean": 1.937, "standard_error": 0.006, "cells": 6}, "formation_energy_ev_per_atom": {"mean": -2.158, "standard_error": 0.009, "cells": 6}, "neighbours": {"Al": {"O": {"number": 4.267, "median_distance_angstrom": 1.781}}, "Ga": {"O": {"number": 4.381, "median_distance_angstrom": 1.871}}, "O": {"Al": {"number": 0.573, "median_distance_angstrom": 1.781}, "Ga": {"number": 0.824, "median_distance_angstrom": 1.871}, "Zn": {"number": 1.746, "median_distance_angstrom": 1.99}, "Zr": {"number": 0.319, "median_distance_angstrom": 2.101}}, "Zn": {"O": {"number": 4.27, "median_distance_angstrom": 1.99}}, "Zr": {"O": {"number": 5.944, "median_distance_angstrom": 2.101}}}, "notes_on_the_results": {"remarks": ["HSE06's highest filled and lowest empty levels at Γ, which may be a defect's, lie 3.21, 3.55, 3.24, 3.72 eV apart in the cells. It puts the six levels on each side of the gap 1.29 eV further apart, on average, than r²SCAN does.", "No Tauc gap is given, since the fitted line ends below the cells' lowest transitions.", "The cells' own indices are 1.914, 1.892, 1.915, 1.872, and those cells' mean density is 4.905 g/cm³."]}, "run_times": ["melt and quench on the learned potential PET-MAD-S 1.6 (with VASP's single points, to correct its pressure), 6 runs (98 to 100 atoms): 2,153 to 3,814 s each on 16 vCPUs (AMD EPYC).", "r²SCAN+rVV10 relaxation in VASP, 6 runs (98 to 100 atoms): 590 to 2,438 s each on 16 vCPUs (AMD EPYC).", "r²SCAN response to a field in VASP, 4 runs (98 to 100 atoms): 1,212 to 4,156 s each on 16 vCPUs (AMD EPYC, Intel Xeon).", "r²SCAN+rVV10 force constants in VASP, 4 runs (98 to 100 atoms): 967 to 2,176 s each on 16 vCPUs (AMD EPYC, Intel Xeon).", "r²SCAN+rVV10 elastic constants in VASP, 6 runs (98 to 100 atoms): 1,496 to 3,216 s each on 16 vCPUs (AMD EPYC).", "HSE06 levels in VASP, 4 runs (98 to 100 atoms): 226 to 370 s each on 16 vCPUs (AMD EPYC).", "r²SCAN optical spectrum in VASP, 4 runs (98 to 100 atoms): 1,317 to 1,960 s each on 16 vCPUs (AMD EPYC)."]}